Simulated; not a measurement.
{"material": "amorphous Al₇₇Y₂₃ oxide", "nominal_atomic_percent": {"Al": 30.8, "O": 60.0, "Y": 9.2}, "how_its_cells_were_made": "The learned potential PET-MAD-S 1.6 cooled 6 melts of about 100 atoms (starting temperature 3400 to 4100 K) at 76 to 90 K/ps, with its pressure corrected to DFT's, to 45% of their starting temperature, and then to 300 K in a few ps. VASP, in r²SCAN+rVV10 without spin, then relaxed each glass's atoms and volume at 0 K. Springs kept the hot anions from pairing. So fast a quench leaves more disorder than a real glass has, and the composition may really crystallise or unmix.", "cell": "Number 2 of 6. One cell's values scatter about the glass's.", "atoms_in_the_cell": {"Al": 31, "O": 60, "Y": 9}, "structure": {"method": "A learned potential's quench, last relaxed in r²SCAN+rVV10 by our DFT code.", "cubic_cell_side_angstrom": 10.63, "positions_angstrom": {"Al": [[2.02, 2.63, 8.2], [8.96, 8.58, 8.33], [9.94, 0.79, 9.03], [0.33, 6.03, 3.03], [7.54, 8.57, 2.21], [9.75, 4.42, 5.76], [4.47, 9.47, 2.61], [5.83, 7.69, 4.64], [5.86, 9.28, 0.23], [1.36, 10.16, 0.45], [7.02, 1.24, 10.24], [5.62, 8.66, 7.73], [7.82, 2.11, 7.33], [9.91, 1.77, 4.27], [4.71, 6.34, 8.93], [1.92, 0.63, 2.86], [4.68, 2.04, 3.73], [5.66, 0.95, 6.62], [6.9, 4.65, 4.22], [10.46, 7.13, 5.84], [7.4, 2.55, 2.42], [3.18, 6.68, 3.59], [0.14, 8.59, 2.97], [8.89, 0.07, 1.04], [3.53, 0.28, 8.52], [10.53, 7.26, 0.26], [2.76, 1.57, 5.65], [3.14, 8.35, 10.22], [1.31, 3.29, 3.54], [4.99, 3.25, 8.96], [7.53, 6.91, 9.88]], "O": [[6.34, 8.67, 6.02], [8.08, 4.92, 5.43], [7.36, 7.93, 3.8], [7.32, 4.37, 2.53], [5.61, 2.32, 2.23], [5.97, 5.91, 10.03], [10.34, 8.58, 4.68], [10.33, 0.11, 0.01], [7.62, 10.11, 10.58], [3.61, 2.02, 8.96], [1.7, 4.26, 8.87], [10.58, 5.47, 7.0], [4.91, 10.31, 7.58], [6.15, 9.7, 2.15], [3.82, 5.77, 2.19], [4.51, 1.28, 5.37], [1.23, 7.78, 6.75], [5.38, 0.32, 10.23], [8.11, 1.67, 1.07], [2.36, 0.69, 7.22], [9.91, 10.0, 8.0], [7.35, 0.68, 6.35], [8.28, 2.0, 3.78], [1.94, 0.37, 4.67], [8.17, 5.62, 8.77], [7.21, 8.18, 8.49], [10.28, 5.85, 4.6], [0.11, 3.27, 4.87], [4.02, 8.86, 1.05], [10.04, 7.2, 2.0], [2.57, 9.98, 9.62], [3.92, 3.82, 0.12], [2.99, 2.79, 3.96], [4.32, 8.14, 3.82], [9.24, 7.78, 9.86], [4.46, 4.7, 8.07], [4.89, 8.4, 9.44], [3.86, 0.49, 2.87], [7.0, 7.72, 0.78], [9.01, 9.6, 2.43], [6.16, 2.83, 10.21], [5.83, 5.95, 4.88], [0.14, 5.59, 10.51], [1.14, 9.79, 2.25], [2.13, 1.05, 1.05], [9.0, 7.8, 6.69], [6.0, 2.49, 7.52], [2.97, 5.83, 5.17], [0.53, 1.79, 2.97], [0.42, 2.07, 8.71], [1.57, 7.29, 3.21], [1.34, 8.26, 0.17], [9.89, 0.47, 5.39], [9.07, 3.26, 7.01], [5.71, 3.36, 4.5], [3.04, 6.66, 9.51], [8.3, 1.52, 8.94], [2.56, 3.12, 6.56], [1.12, 4.6, 2.43], [5.04, 7.0, 7.34]], "Y": [[4.33, 4.32, 5.81], [7.28, 6.33, 6.91], [4.12, 1.67, 0.69], [10.01, 4.29, 8.85], [8.3, 9.62, 5.13], [2.22, 5.1, 0.4], [2.12, 5.91, 7.37], [0.86, 9.93, 6.26], [5.53, 4.8, 1.21]]}}, "density": {"method": "The volume that VASP's r²SCAN+rVV10 gave after the learned potential's quench.", "known_error": "It was 4% from the measured density (root mean square) in 45 oxide glasses and dense films.", "g_per_cm3": 3.59}, "thermal_conductivity": {"method": "Calculated by the harmonic theory of Allen and Feldman, in r²SCAN+rVV10 without spin, by our plane-wave PAW DFT code. That relaxed the cell's atoms again at its volume, to 0.003 eV/Å, and found its force constants by perturbation theory, at 500 eV and Γ. They were interpolated to 4×4×4 wavevectors, with the long-ranged forces of the Born charges. A mode's diffusivity sums its couplings to the others by the heat flux, and we gave that sum's delta function a Gaussian's standard deviation of 1.4 meV, which is four spacings of the lower half of the modes. The modes have Bose–Einstein statistics, and the structure is frozen at every temperature. Anharmonicity, the long free paths of sound waves, any electrons' heat and a film's interfaces are left out.", "known_error": "It usually reads low, and it failed its check on films. For about 55 bulk oxide glasses at room temperature, it gave a median 0.8 of the measured value, and 0.65 to 1.1 for eight in ten. About a quarter of those were measured as diffusivities, which we multiplied by our own heat capacities. For 19 oxide and nitride films the median was 0.8 too, but that range was 0.5 to 1.6, and it predicted the changes between one laboratory's films no better than assuming none. In–Zn and In–Ga–Zn oxides read 0.45 to 0.75, and no oxide of Hf or Zr could be checked. Other temperatures are nearly unchecked, and the cold values can be much lower still, as Si₃N₄'s was at 100 K.", "at_300_k_w_per_m_k": 1.13, "along_x_y_and_z_at_300_k_w_per_m_k": [1.19, 1.08, 1.12], "by_temperature_w_per_m_k": {"100 K": 0.467, "150 K": 0.708, "200 K": 0.893, "250 K": 1.03, "300 K": 1.13, "400 K": 1.26, "500 K": 1.34, "600 K": 1.38}}, "dielectric_response": {"method": "Perturbation theory in r²SCAN+rVV10 by our DFT code, on a shifted 2×2×2 mesh, with the ions' part from the harmonic modes at Γ. One soft mode can dominate that part in a cell.", "known_error": "These weren't themselves checked against measurements. In 356 oxide cells both constants were a median 2% above those of a method in VASP, whose static constant erred by about 25% against measured oxides. That one was 1.6 to 1.8 times too high for five of nine films with much La or Zr, and only 0.4 to 0.6 of the four highest measured constants, those of Nb₂O₅, SrTa₂O₆, LaLuO₃ and a bismuth borate.", "electronic_dielectric_constant": 3.01, "static_dielectric_constant": 9.96, "mean_born_charges_e": {"Al": 2.72, "O": -1.94, "Y": 3.54}}, "run_times": ["r²SCAN+rVV10 relaxation, perturbation theory with a field and Allen–Feldman sums in our DFT code (100 atoms): 443 s on 16 vCPUs (AMD EPYC)."]}